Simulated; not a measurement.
{"formula": "Ta2MoCo", "space_group": "Fm-3m", "property": "Bader charges", "method": {"name": "r²SCAN, with Bader's analysis of the density", "program": "our DFT code", "known_error": "In our tests on over 100 crystals, our DFT code's and VASP's mean charges of an element differed by 0.01 e in the median, and by about 0.3 e at most, in perchlorates, where our DFT code's match a calculation with all the electrons."}, "notes": ["A Bader charge is not an oxidation state: in a salt it's usually smaller, and in an alloy it also counts how the atoms share the space.", "Our own script averages the atoms' charges, and gives any maximum of the density on a bond between two like atoms of a non-metal or metalloid to those atoms.", "Electrons between the atoms, as in an electride, count as an atom's unless the density has a maximum there.", "The values leave out spin–orbit coupling.", "The remaining notes are on the crystal's structure and ground state.", "r²SCAN puts the magnetic metals Cr, Fe and Co too low in energy beside many of their compounds, so one that has been made can seem unstable, most of all where that element is among its competing phases.", "r²SCAN can give a metal moments that are too large, or that the real one lacks, and can choose the wrong order."], "structure": {"cell": {"a": 6.295}, "sites": [["Ta", "8c", 0.25, 0.25, 0.25], ["Mo", "4a", 0, 0, 0], ["Co", "4b", 0.5, 0.5, 0.5]], "relaxed_in": "r²SCAN", "starting_structure": "a calculated one from the Alexandria database"}, "values": {"mean_charges_e": {"Ta": 0.79, "Mo": -0.86, "Co": -0.72}, "mean_basin_volumes_Å3": {"Ta": 15.0, "Mo": 18.2, "Co": 14.2}}, "ground_state": {"method": "r²SCAN", "program": "our DFT code", "energy_above_hull_meV_per_atom": 56, "magnetic_order": "ferromagnetic"}, "run_times": {"this_property": ["Our DFT code, r²SCAN single point with Bader charges (4 atoms, 15×15×15 k-mesh, spin-polarised): 68 s on 4 vCPUs (Intel Xeon)."]}}